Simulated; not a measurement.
{"molecule": "VO(OH)", "what": "The cross section and rate for the ionisation of hydroxooxovanadium by electrons, with its polarisability, in the gas", "formula": "HO2V", "ligands": {"OH": "hydroxo"}, "about": "Each species is calculated as one molecule in vacuum, in its lowest form found. Molecules are chosen to fill series, and some have never been made.", "series": ["The ions of MO(OH), in the gas", "The ions of V(O)X, in the gas", "The ions of VOₙ(OH), in the gas", "The ions of VO(OH)ₙ, in the gas"], "method": {"structure": "The lowest form found of the neutral, a triplet, from starts that the learned potential OrbMol-v2 proposed. It was relaxed in ωB97X-D3(BJ), in PySCF.", "cross_section": "The binary-encounter-Bethe (BEB) model of Kim and Rudd (Phys. Rev. A 50, 3954), a formula with no fitted constant, on the binding and kinetic energies of Hartree–Fock orbitals from PySCF 2.15.1. Those are in def2-TZVP. The level with the largest share (64%) of the orbital that ωB97X-D3(BJ)'s ion lacks is moved to ωB97M-V's vertical ionisation energy, as is any that lies above that, and the others keep Hartree–Fock's energies, which are often too deep. The rates depend strongly on those levels, so they're rougher than the peak. It's the total over all the ions that a collision gives, but leaves out excitation followed by autoionisation. Orbitals of like energies are listed together. Atoms beyond Ne have that basis uncontracted, and SBKJC core potentials, after Huo and Kim (Chem. Phys. Lett. 319, 576). Ionisation from those cores is left out.", "on_G₀W₀'s_levels": "The same sum, on ωB97X-D3(BJ)'s orbitals in that basis, with their binding energies from PySCF's G₀W₀ (density-fitted, by analytic continuation), and with no level moved. Each estimates a band of the photoelectron spectrum, without spin–orbit coupling, though beyond about 20 eV a real band often breaks up into satellites. Levels that DFT puts deeper than 40 eV only keep DFT's energies, and are marked so. A level's make-up is Löwdin's, in the free atoms' orbitals. Each spin has levels of its own, which only roughly stand for the ion's multiplets.", "dipole_and_polarisability": "ωB97M-V without its VV10 term, in PySCF, with all electrons in x2c-TZVPPall and diffuse functions. The polarisability is the electronic part alone, from the dipole in small static fields."}, "checks_against_measurements": ["On 1 measured peak cross section of a transition metal's compound, BEB on Hartree–Fock's levels is off by 0.30 Å² (2.0%), but that is too few to judge. BEB on G₀W₀'s levels is off by 9.7%.", "The rates, and the cross sections away from the peak, aren't checked.", "On 23 measured first photoelectron bands of transition metals' compounds (mostly closed shells), G₀W₀ is off by a mean of 0.25 eV (2.6%) and at most 0.7 eV, which passes the limit of 5% that was set beforehand. Their deeper levels aren't checked.", "On 16 measured polarisabilities (of hydrides, halides, three metallocenes and OsO4), ωB97M-V is off by a mean of 0.31 Å³ (3.6%), which passes the limit of 6% that was set beforehand, as do its trends. It had no case like this one, so this counts as unchecked."], "doubts": ["Some of these results are doubtful; see the notes after them."], "vertical_ionisation_energy_eV": {"ωB97M-V": 8.83, "PBE0-D3(BJ)": 8.77, "r²SCAN-D4": 8.38, "B2GP-PLYP-D3(BJ)": 9.23, "CCSD(T)": 8.49}, "Hartree–Fock_orbitals_[binding_eV,kinetic_eV,electrons]": [[11.3, 60.8, 2], [12.1, 77.0, 1], [12.7, 58.9, 2], [13.0, 99.4, 2, "moved to the ionisation energy"], [13.3, 71.5, 1], [13.5, 58.8, 2], [13.6, 81.2, 2], [18.3, 55.5, 2], [30.9, 82.6, 1], [32.4, 85.6, 1], [34.8, 74.1, 2], [51.9, 74.1, 2], [55.8, 72.2, 1], [57.5, 72.2, 1], [59.6, 75.0, 2], [86.2, 40.8, 1], [90.8, 40.8, 1], [558.1, 794.5, 4]], "BEB_cross_section_Å²": {"10 eV": 0.0905, "12 eV": 0.294, "15 eV": 1.05, "20 eV": 2.48, "30 eV": 4.5, "50 eV": 6.34, "70 eV": 6.98, "100 eV": 7.14, "200 eV": 6.19, "500 eV": 3.93, "1000 eV": 2.46}, "its_peak": {"eV": 93, "Å²": 7.15}, "BEB_rate_coefficient_for_Maxwellian_electrons_m³_per_s": {"kT = 2 eV": {"value": 1.9e-16, "with_the_methods'_highest_and_lowest_ionisation_energies": [1.6e-16, 2.3e-16]}, "kT = 3 eV": {"value": 1.4e-15, "with_the_methods'_highest_and_lowest_ionisation_energies": [1.3e-15, 1.6e-15]}, "kT = 5 eV": {"value": 9e-15, "with_the_methods'_highest_and_lowest_ionisation_energies": [8.6e-15, 9.6e-15]}, "kT = 10 eV": {"value": 4.6e-14, "with_the_methods'_highest_and_lowest_ionisation_energies": [4.5e-14, 4.8e-14]}}, "on_G₀W₀'s_levels": {"G₀W₀_levels_[binding_eV,kinetic_eV,electrons,make-up]": [[8.6, 119.2, 2, "92% V 3d"], [11.3, 60.9, 4, "92% O 2p"], [11.5, 78.6, 2, "79% O 2p"], [12.1, 63.0, 4, "77% O 2p, 22% V 3d"], [16.7, 58.5, 2, "72% O 2p"], [27.0, 86.0, 2, "86% O 2s"], [29.9, 74.8, 2, "75% O 2s"], [46.0, 73.4, 2, "100% V 3p", "DFT's"], [49.2, 72.9, 4, "97% V 3p", "DFT's"], [74.5, 40.3, 1, "98% V 3s", "DFT's"], [76.7, 40.5, 1, "98% V 3s", "DFT's"], [522.0, 793.9, 4, "100% O 1s", "DFT's"]], "BEB_cross_section_Å²": {"10 eV": 0.0985, "12 eV": 0.363, "15 eV": 1.44, "20 eV": 3.07, "30 eV": 5.25, "50 eV": 7.23, "70 eV": 7.92, "100 eV": 8.05, "200 eV": 6.92, "500 eV": 4.36, "1000 eV": 2.73}, "its_peak": {"eV": 90, "Å²": 8.07}, "BEB_rate_coefficient_for_Maxwellian_electrons_m³_per_s": {"kT = 2 eV": 2.4e-16, "kT = 3 eV": 1.8e-15, "kT = 5 eV": 1.1e-14, "kT = 10 eV": 5.5e-14}, "agreement": "Its first level, at 8.60 eV, is 3% below ωB97M-V's vertical ionisation energy. Its peak is 13% above that on Hartree–Fock's levels, and its rate at kT = 3 eV is 29% above theirs."}, "in_ωB97M-V": {"dipole_moment_D": 2.83, "mean_polarisability_Å³": 5.61}, "atoms_in_ωB97X-D3(BJ)_Å": "V 0.000 0.000 0.000; O -0.854 -0.599 -1.202; O 0.305 0.607 1.714; H 0.109 0.830 2.620", "notes_on_the_results": {"doubts": ["In the reference determinant of B2GP-PLYP-D3(BJ), VO(OH)⁺ at the neutral's structure is a mixture of spins (⟨S²⟩ is 1.22, against 0.75 for a pure doublet), which makes B2GP-PLYP-D3(BJ) less sure.", "In B2GP-PLYP-D3(BJ), VO(OH)⁺ at the neutral's structure slid away from the electronic state that it started in."]}, "run_times": ["ωB97X-D3(BJ) relaxations of a neutral species, with its vibrations, and its single points in four functionals and with spin–orbit coupling, and its ions at that structure, its Hartree–Fock orbitals and its dipole in small fields, in PySCF (4 atoms): 794 s on 4 vCPUs (AMD EPYC).", "ωB97X-D3(BJ) single points of a neutral and its cation, with the neutral's Hartree–Fock orbitals and G0W0 levels, in PySCF (4 atoms): 34 s on 4 vCPUs (AMD EPYC)."]}